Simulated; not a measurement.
{"what": "The passage of one Br atom through monolayer 1H-WSe₂ with two Se vacancies, one in each face and as close as they can be.", "series": ["Non-metal atoms through monolayer 1H-WSe₂ with two Se vacancies, one in each face and as close as they can be (the atom changes)", "Br atoms through openings in monolayer 1H-WSe₂ (the opening changes)", "Br atoms through sheets with two chalcogen vacancies, one in each face and as close as they can be (the sheet changes)"], "method": "Plane-wave PAW DFT in VASP 6.6.1, with Gaussian smearing of 0.01 eV, and a correction of the energy for the cell's dipole. Structures, and every value that names no other method, are from r²SCAN+rVV10 on Γ alone, at its own lattice constant. Structures, paths and vibrations are on quicker settings (450 eV, coarser grids and softer datasets), and the values under energies are single points at 500 eV. At each minimum and top the next lower total moment was tried too. So was the next higher, if the free guest and the empty sheet have that much, if moments were opposed, or if the gap for turning a spin was under 1.2 eV. Where a low-lying state had two or more unpaired electrons on separate atoms, one start with those opposed was tried as well. The values of HSE06+D3(BJ), rev-vdW-DF2, RPBE+D3(0) are single points at those structures, from r²SCAN+rVV10's lowest spin state and any of another total within 0.4 eV, and not their own minima or saddles. D3 is added by the library dftd3, with no three-body term. Each value under energies includes the change that r²SCAN+rVV10 gave on a shifted 2×2 k-mesh. The periodic cell is neutral, with one guest, and the sheet free-standing, with no substrate or field. Spin is collinear, with no spin–orbit coupling. Energies are static, with no zero-point or thermal terms, except where they say so.", "search": "The learned potential PET-MAD-S 1.6 proposed the structures: it dropped the atom on up to ten spots of each face (or of one, where they're alike) and put it at 16 random places in the sheet, all within 2.5 Å of the defect's middle, and relaxed 10 ways through, of which 2 had their minima relaxed in DFT. The minima and tops given here were then relaxed in r²SCAN+rVV10, with every atom free and the cell fixed, by our own optimiser. A hop's images were roughly relaxed across it, each with a spring to its proposed place, and its saddle was then converged with no spring. A saddle's order was tested only in the guest's own vibrations. The atom was also dropped into the widest channel in r²SCAN+rVV10 itself, and straight over the potential's best landing if that lay within the sheet and no other drop had reached it. The path is the lowest over all those hops, which may be joined through copies by symmetry. Hops that looked far lower than the highest weren't climbed. No path was tried on which the atom stays behind in place of one of the sheet's, or carries one away, so a lower route may exist.", "lab_check": "This kind missed its only measured barrier: r²SCAN+rVV10 gives 4.2 eV for H through flat graphene, four times the 1.0 eV that one lab infers for it (Sun et al., arXiv:1912.09220), perhaps of another process. H's binding to graphene is within 3% of a value inferred from its lifetime on graphite, and Si's bond in graphene's vacancy within 4% of its imaged length. Six of seven observed sites or moments are right. The exception is H on h-BN, which is seen on B in a thin film, and here rests unbonded. Nothing is checked for the chalcogenides, or for a barrier at a defect.", "known_errors": "The search can miss a lower path or minimum. Two random cases that were searched again, harder and from another seed, gave the same within 1 meV, which is too few to say how often. The cell's size is still untested for atoms. The other functionals are at the main one's lattice constant, so part of their spread is strain. In graphene and h-BN, RPBE gains about 0.8 eV for each Å by which the sheet's bonds lengthen in all, which can be most of a low barrier, and rev-vdW-DF2 a third of that. ", "definitions": "A minimum counts if the guest has pulled none of the sheet's atoms from its place and lies within 3.3 Å of the defect's axis, or else only where no other was found. A landing is the lowest such one that an atom dropped from that side relaxed into, which can lie within the sheet, or any lower one on the paths at over 2.2 Å from the middle on that side, if the way from there has the same top. A barrier is the path's top over that landing, so it leaves out the energy to get away again afterwards. The binding energy is the free atom's and the empty sheet's, less that of the deepest minimum that counts, which needn't lie on the path. A height is over the sheet's middle plane, as that lies about the atom.", "doubts": ["Some of these results are doubtful; see the notes after them."], "empty_sheet": {"cell": "W27Se52", "lattice_constant_A": 3.304, "faces_are_alike": true, "widest_straight_channel_radius_to_the_nuclei_A": 1.79, "cell_moment_muB": 0, "gap_between_the_cells_levels_at_Γ_eV": {"r²SCAN+rVV10": 1.29, "HSE06+D3(BJ)": 1.69}, "about": "It was relaxed from the lowest form that an earlier search, in our DFT code, had found from starts near the plain cut. One whose atoms have hopped to other sites could be lower.", "largest_move_as_the_opening_relaxed_A": 0.29}, "free_atom_moment_muB": {"r²SCAN+rVV10": 1.0, "HSE06+D3(BJ)": 1.0, "rev-vdW-DF2": 1.0, "RPBE+D3(0)": 1.0}, "outcome": "In r²SCAN+rVV10 the top lies 0.5 eV over the free atom, so a landed atom leaves the sheet more easily than it passes, unless leaving has as high a barrier, which wasn't calculated.", "energies": {"barrier_from_above_eV": {"r²SCAN+rVV10": 3.14, "HSE06+D3(BJ)": 2.88, "rev-vdW-DF2": 3.1, "RPBE+D3(0)": 3.31}, "binding_energy_eV": {"r²SCAN+rVV10": 2.63, "HSE06+D3(BJ)": 3.1, "rev-vdW-DF2": 2.59, "RPBE+D3(0)": 2.18}, "top_over_the_free_atom_eV": {"r²SCAN+rVV10": 0.5, "HSE06+D3(BJ)": -0.22, "rev-vdW-DF2": 0.52, "RPBE+D3(0)": 1.12}, "deepest_minimum_over_half_a_molecule_of_Br₂_eV": {"r²SCAN+rVV10": -1.48, "HSE06+D3(BJ)": -1.95, "rev-vdW-DF2": -1.35, "RPBE+D3(0)": -1.06}, "top_over_half_a_molecule_of_Br₂_eV": {"r²SCAN+rVV10": 1.66, "HSE06+D3(BJ)": 0.93, "rev-vdW-DF2": 1.75, "RPBE+D3(0)": 2.24}, "deepest_minimum_over_an_adatom_on_the_perfect_sheet_eV": {"r²SCAN+rVV10": -1.81, "HSE06+D3(BJ)": -2.25, "rev-vdW-DF2": -1.61, "RPBE+D3(0)": -1.29}, "top_over_an_adatom_on_the_perfect_sheet_eV": {"r²SCAN+rVV10": 1.32, "HSE06+D3(BJ)": 0.63, "rev-vdW-DF2": 1.49, "RPBE+D3(0)": 2.02}}, "agreement": {"barrier_from_above": "The 4 functionals span 0.43 eV (14% of r²SCAN+rVV10's value), and agree on the sign.", "binding_energy": "The 4 functionals span 0.92 eV (35% of r²SCAN+rVV10's value), and agree on the sign.", "top_over_the_free_atom": "The 4 functionals span 1.34 eV (268% of r²SCAN+rVV10's value), and differ in sign."}, "with_tighter_settings": {"about": "r²SCAN+rVV10's energies over the free guest and the empty sheet, in eV, repeated at 600 eV with a finer grid and most metals' harder datasets, both without the finer k-mesh.", "landing_from_above": {"usual": -2.604, "tighter": -2.653}, "landing_from_below": {"usual": -2.604, "tighter": -2.653}, "top_of_the_path": {"usual": 0.452, "tighter": 0.325}}, "the_guest's_vibrations_per_cm": {"about": "Harmonic, and negative where imaginary. The sheet is held still, so the top's lowest, which is taken as the one along the path, can be real. Those under about 100, or 200 for H, are within the noise.", "at_the_landing_from_above": [172, 174, 181], "at_the_top": [-62, 210, 283]}, "what_zero_point_energy_would_add_to_the_barrier_eV": 0.0, "rates": {"about": "Passages a second of an atom at the upper landing, by harmonic transition-state theory with no tunnelling: the prefactor times exp(−barrier/kT). The prefactor has only the guest's own vibrations and zero-point energy, with the sheet held still and soft or imaginary modes taken as at least 50 cm⁻¹, so it's rough, by a factor of ten or more. It leaves out getting away on the far side, and the atom's leaving, pairing or etching the sheet by easier ways.", "at_25_C": {"log10_of_the_prefactor_per_s": 12.4, "log10_of_the_rate_per_s": {"r²SCAN+rVV10": -40.7, "HSE06+D3(BJ)": -36.3, "rev-vdW-DF2": -40.0, "RPBE+D3(0)": -43.5}, "spread_in_decades": 7.3}, "at_400_C": {"log10_of_the_prefactor_per_s": 12.4, "log10_of_the_rate_per_s": {"r²SCAN+rVV10": -11.1, "HSE06+D3(BJ)": -9.1, "rev-vdW-DF2": -10.8, "RPBE+D3(0)": -12.3}, "spread_in_decades": 3.2}}, "landing_from_above": {"height_A": 1.93, "nearest_neighbours_A": {"W": [2.57, 2.58, 2.58]}, "moment_in_the_guest's_paw_sphere_muB": 0.0, "guest_bader_charge_e": -0.43, "largest_move_of_a_sheet_atom_A": 0.26, "cell_moment_muB": {"r²SCAN+rVV10": 1.0, "HSE06+D3(BJ)": 1.0, "rev-vdW-DF2": 1.0, "RPBE+D3(0)": 1.0}, "largest_opposed_moments_in_the_atoms'_spheres_muB": {"HSE06+D3(BJ)": [0.48, -0.08]}, "gap_between_the_cells_levels_at_Γ_eV": {"r²SCAN+rVV10": 0.59, "HSE06+D3(BJ)": 1.06}}, "top_of_the_path": {"height_A": 0.01, "nearest_neighbours_A": {"W": [2.48, 2.48, 2.56]}, "moment_in_the_guest's_paw_sphere_muB": 0.01, "guest_bader_charge_e": -0.55, "largest_move_of_a_sheet_atom_A": 1.7, "sheet_bonds_opened": ["W–W from 2.80 to 4.84 Å", "W–W from 2.80 to 4.84 Å"], "sheet_bonds_made": ["Se–W from 4.41 to 2.74 Å", "Se–W from 4.41 to 2.74 Å"], "cell_moment_muB": {"r²SCAN+rVV10": 1.0, "HSE06+D3(BJ)": 1.0, "rev-vdW-DF2": 1.0, "RPBE+D3(0)": 1.0}, "gap_between_the_cells_levels_at_Γ_eV": {"r²SCAN+rVV10": 0.34, "HSE06+D3(BJ)": 0.6}, "energy_of_deforming_the_sheet_alone_eV": 3.92}, "path": {"about": "From above to below, in r²SCAN+rVV10 on the quicker settings and the coarser mesh. Energies count from the landing from above, and the images' include the smearing's entropy. Images are only roughly relaxed, on springs, and can lie a few per cent over a saddle. Of two humps in a hop that mirror each other only one was climbed.", "steps": [{"minimum_eV": 0.0, "height_A": 1.93, "nearest_neighbours_A": {"W": [2.57, 2.58, 2.58]}}, {"hop": "climbed", "top_eV": 2.87, "images_height_A": [1.93, 1.61, 1.42, 1.32, 0.96, 0.51, 0.01, -0.53, -0.97, -1.33, -1.41, -1.62, -1.93], "images_eV": [0.0, 0.41, 1.56, 2.61, 2.77, 2.73, 2.87, 2.73, 2.77, 2.61, 1.58, 0.42, 0.0], "images_cell_moment_muB": [1.0, 1.0, 1.0, 1.0, 1.0, 1.0, 1.0, 1.0, 1.0, 1.0, 1.0, 1.0, 1.0]}, {"minimum_eV": 0.0, "height_A": -1.93, "nearest_neighbours_A": {"W": [2.57, 2.58, 2.58]}}], "crosses_this_far_from_the_axis_A": 0.8, "higher_paths_tops_eV": [2.9]}, "structures": {"about": "Cartesian positions in Å, from r²SCAN+rVV10, of the guest and then of 24 of the sheet's atoms about its way.", "cell": [[14.869, 8.585, 0.0], [-14.869, 8.585, 0.0], [0.0, 0.0, 17.0]], "empty": ["W 3.25 -1.88 0.00", "W 1.40 0.81 0.00", "Se 3.16 0.02 1.65", "Se 3.16 0.02 -1.65", "W 4.90 0.95 0.00", "W -1.40 0.81 0.00", "W -3.28 3.76 0.00", "Se -1.60 2.73 1.65", "Se -1.60 2.73 -1.65", "W 0.00 3.75 0.00", "Se 1.60 2.73 1.65", "Se 1.60 2.73 -1.65", "W 3.28 3.76 0.00", "W -1.62 -4.72 0.00", "W -3.25 -1.88 0.00", "Se -1.56 -2.75 1.65", "Se -1.56 -2.75 -1.65", "W 1.62 -4.72 0.00", "W 0.00 -1.62 0.00", "Se 1.56 -2.75 1.65", "Se 1.56 -2.75 -1.65", "W -4.90 0.95 0.00", "Se -3.16 0.02 1.65", "Se -3.16 0.02 -1.65"], "landing_from_above": ["Br -0.03 -0.01 1.98", "W 3.27 -1.91 0.05", "W 1.49 0.84 0.09", "Se 3.28 0.02 1.69", "Se 3.16 -0.01 -1.61", "W 4.92 0.95 -0.01", "W -1.55 0.97 0.14", "W -3.30 3.80 0.01", "Se -1.68 2.89 1.74", "Se -1.61 2.77 -1.61", "W -0.02 3.78 0.05", "Se 1.66 2.83 1.68", "Se 1.57 2.72 -1.60", "W 3.29 3.79 -0.01", "W -1.63 -4.75 0.01", "W -3.26 -1.88 0.04", "Se -1.63 -2.87 1.69", "Se -1.54 -2.74 -1.58", "W 1.65 -4.76 0.01", "W 0.09 -1.80 0.13", "Se 1.66 -2.90 1.73", "Se 1.60 -2.77 -1.62", "W -4.94 0.96 0.01", "Se -3.31 0.02 1.71", "Se -3.16 0.04 -1.58"], "top_of_the_path": ["Br -0.66 0.38 0.01", "W 3.44 -1.99 0.00", "W 1.82 0.49 0.00", "Se 3.39 -0.12 1.74", "Se 3.39 -0.12 -1.74", "W 4.97 0.88 0.00", "W -2.87 1.66 0.00", "W -3.23 4.20 0.00", "Se -1.64 3.10 1.69", "Se -1.64 3.10 -1.69", "W 0.02 3.95 0.00", "Se 1.57 2.66 1.59", "Se 1.57 2.66 -1.59", "W 3.27 3.72 0.00", "W -1.58 -4.69 0.00", "W -3.41 -2.00 0.00", "Se -1.52 -2.69 1.59", "Se -1.52 -2.69 -1.59", "W 1.73 -4.75 0.00", "W 0.49 -1.82 0.00", "Se 1.80 -2.87 1.74", "Se 1.80 -2.87 -1.74", "W -5.25 0.70 0.00", "Se -3.50 -0.13 1.69", "Se -3.50 -0.13 -1.69"]}, "notes_on_the_results": {"doubts": ["The top of the path lies at 0.45 eV from the free guest in r²SCAN+rVV10's final single points on the coarser mesh, but at 0.22 on the quicker settings, so either the softer datasets matter that much, or one of those runs is in another state."]}, "run_times": ["r²SCAN+rVV10 relaxations of the perfect sheet's unit in VASP, at eight lattice constants (3 atoms): 619 s on 32 vCPUs (AMD EPYC).", "r²SCAN+rVV10 relaxation in VASP, with any trials of other spin states, 5 runs (79 to 80 atoms): 591 to 8,533 s each on 32 vCPUs (AMD EPYC, Intel Xeon).", "a search for resting places and paths, by the learned potential PET-MAD-S 1.6 (80 atoms): 770 s on 8 vCPUs (AMD EPYC).", "r²SCAN+rVV10 relaxation of one image across its path, in VASP, 19 runs (80 atoms): 2,960 to 16,023 s each on 16 vCPUs (AMD EPYC, Intel Xeon).", "r²SCAN+rVV10 search for a saddle in VASP, with the guest's vibrations and any trials of other spin states there, 4 runs (80 atoms): 3,852 to 8,604 s each on 32 vCPUs (AMD EPYC, Intel Xeon).", "r²SCAN+rVV10 search for the lowest crossing of two spin states, in VASP (80 atoms): 18,775 s on 32 vCPUs (Intel Xeon).", "single points in VASP, with any trials of other spin states, by r²SCAN+rVV10, rev-vdW-DF2, RPBE+D3(0), 4 runs (1 to 80 atoms): 843 to 25,984 s each on 16 vCPUs (AMD EPYC, Intel Xeon).", "single points in VASP, with any trials of other spin states, by r²SCAN+rVV10, HSE06+D3(BJ), 3 runs (79 to 80 atoms): 3,016 to 9,460 s each on 32 vCPUs (AMD EPYC, Intel Xeon).", "single points in VASP, with any trials of other spin states, by r²SCAN+rVV10, 5 runs (1 to 80 atoms): 160 to 6,642 s each on 32 vCPUs (AMD EPYC, Intel Xeon).", "single points in VASP, with any trials of other spin states, by r²SCAN+rVV10 (79 atoms): 4,706 s on 16 vCPUs (AMD EPYC).", "the guest's vibrations by finite differences, in r²SCAN+rVV10, in VASP (80 atoms): 5,957 s on 16 vCPUs (AMD EPYC).", "single points of the free guest in VASP, with no result as it ran out of memory: 551 s on 8 vCPUs (AMD EPYC).", "single points in VASP, with any trials of other spin states, by r²SCAN+rVV10, HSE06+D3(BJ), 2 runs (1 to 2 atoms): 177 to 1,057 s each on 8 vCPUs (AMD EPYC, Intel Xeon).", "single points in VASP, with any trials of other spin states, by r²SCAN+rVV10 (1 atoms): 458 s on 8 vCPUs (AMD EPYC).", "r²SCAN+rVV10 relaxation in VASP, with any trials of other spin states (2 atoms): 178 s on 8 vCPUs (AMD EPYC).", "single points in VASP, with any trials of other spin states, by r²SCAN+rVV10, rev-vdW-DF2, RPBE+D3(0) (2 atoms): 477 s on 8 vCPUs (AMD EPYC)."]}